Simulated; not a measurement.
{"formula": "Rb8I3Cl4", "space_group": "C2/m", "property": "relaxed structure and formation energy", "method": {"name": "r²SCAN+rVV10", "program": "dft"}, "notes": ["The values with spin–orbit coupling rest on a further run, with no atom moved and the spins started along c. All the others leave it out.", "A label such as Rb1 counts that element's sites, in the structure's order.", "The formation energy is relative to bcc Rb, solid I₂ and Cl₂ molecules.", "Our list of phases has no other structure of this formula, so none was compared.", "Its gap is called direct or indirect in the zone of the magnetic cell, which is twice as large as the crystal's primitive cell and folds its bands.", "r²SCAN+rVV10 can choose the wrong magnetic order, or give one to a crystal that really has none."], "values": {"formation_energy_eV_per_atom": -1.84, "energy_above_hull_meV_per_atom": 61, "cohesive_energy_eV_per_atom": 2.92, "band_gap_eV": 0.43, "gap_is_direct": false, "least_direct_gap_eV": 0.67, "density_g_per_cm3": 2.99, "volume_Å3_per_atom": 44.71, "magnetic_order": "antiferromagnetic", "kind_of_order_is_decided_in_this_method": true, "net_moment_μB_per_formula_unit": 0.0, "formation_energy_with_spin_orbit_eV_per_atom": -1.834, "band_gap_with_spin_orbit_eV": 0.43, "dimensions_of_bonding": 3, "is_polar": false, "nearest_neighbours_Å": {"Rb–Cl": 3.32, "Rb–I": 3.47}, "neighbours": {"Rb1": "3 Cl (1 at 3.33 and 2 at 3.48 Å) and 3 I (2 at 3.47 and 1 at 3.62 Å) [RbCl₃I₃ octahedron]", "Rb2": "3 Cl (1 at 3.38 and 2 at 3.47 Å) and 2 I at 3.48 Å [RbCl₃I₂ square pyramid]", "Rb3": "4 Cl (1 at 3.35, 1 at 3.41 and 2 at 3.48 Å) and 1 I at 3.61 Å [RbCl₄I square pyramid]", "Rb4": "2 Cl at 3.32 and 3.35 Å and 3 I (2 at 3.48 and 1 at 3.62 Å) [RbCl₂I₃ square pyramid]", "I1": "6 Rb (2 at 3.61 and 4 at 3.62 Å)", "I2": "6 Rb (2 at 3.47 and 4 at 3.48 Å)", "Cl1": "6 Rb (2 at 3.32, 2 at 3.33 and 2 at 3.35 Å)", "Cl2": "6 Rb (2 at 3.35, 2 at 3.38 and 2 at 3.41 Å)", "Cl3": "6 Rb (2 at 3.47 and 4 at 3.48 Å)"}, "lowest_mixture_of_other_formulas": [{"formula": "RbCl", "space_group": "Pm-3m", "share_of_atoms": 0.533, "formation_energy_eV_per_atom": -2.282, "structure_is_from": "the Materials Project"}, {"formula": "RbI", "space_group": "Fm-3m", "share_of_atoms": 0.4, "formation_energy_eV_per_atom": -1.71, "structure_is_from": "the Materials Project"}, {"formula": "Rb", "share_of_atoms": 0.067}], "energy_above_that_mixture_meV_per_atom": 61}, "structure": {"cell": {"a": 13.877, "b": 13.888, "c": 9.812, "beta": 134.82}, "sites": [["Rb", "4g", 0, 0.2604, 0], ["Rb", "4h", 0, 0.2564, 0.5], ["Rb", "4i", 0.2638, 0, 0.5184], ["Rb", "4i", 0.2703, 0, 0.0187], ["I", "2a", 0, 0, 0], ["I", "4e", 0.25, 0.25, 0], ["Cl", "2b", 0, 0.5, 0], ["Cl", "2d", 0, 0.5, 0.5], ["Cl", "4f", 0.25, 0.25, 0.5]], "relaxed_in": "r²SCAN+rVV10", "before_relaxation": {"source": "a calculated one from the Alexandria database", "space_group": "C2/m", "cell": {"a": 14.216, "b": 14.236, "c": 10.022, "beta": 134.62}, "sites": [["Rb", "4g", 0, 0.2593, 0], ["Rb", "4h", 0, 0.2583, 0.5], ["Rb", "4i", 0.2636, 0, 0.5169], ["Rb", "4i", 0.2719, 0, 0.0226], ["I", "2a", 0, 0, 0], ["I", "4e", 0.25, 0.25, 0], ["Cl", "2b", 0, 0.5, 0], ["Cl", "2d", 0, 0.5, 0.5], ["Cl", "4f", 0.25, 0.25, 0.5]]}}, "notes_on_the_results": {"notes": ["DFT reaches this structure both by itself and after a learned potential has taken the relaxation's first steps. No distortion of lower symmetry was looked for, except any that an order of spins or orbitals brings, so the crystal may be unstable against one.", "The hull is built from a list of measured and predicted phases of these elements, in the same method. Most of those were relaxed by a learned potential and then loosely by DFT, which in a few left the potential's cell as it was. Unlike the crystal, the competing phases and elements weren't searched for opposed orders of spins that no one atom holds, which could lower some of them.", "The RbCl in the mixture lies 5 meV per atom below its usual form, which is in space group Fm-3m (COD 9009736).", "Each spin is spread over several atoms or lies between them. The spin density's absolute value adds up to 0.92 μB per formula unit, and the moments within atomic spheres, without their signs, to 0.09. The state that counts as parallel spins has a net moment of 0.99 μB per formula unit."], "on_the_method": {"known_error": "On compounds with a large volume per atom in our tests, it missed measured formation enthalpies by 0.06 eV per atom and volumes by 1.7% on average. Its competing phases and elements may have used any of our builds. Put on one zero, their energies agreed within 0.13 meV per atom in nine of ten, but about one magnetic run in fifty ended in another state."}}, "run_times": {"relaxation_and_ground_state": ["The learned potential PET-MAD, first guess at the structure, which DFT may not use (15 atoms): 11 s on 4 vCPUs (AMD EPYC).", "r²SCAN+rVV10 single point, 12 runs (spin-polarised): from 5 s (15 atoms, 36 k-points, light settings) to 28 s (15 atoms, 3×3×3 k-mesh, light settings) on 16 vCPUs, summing to 2.8 min.", "r²SCAN+rVV10 single point (15 atoms, 3×3×3 k-mesh, light settings): 7 s on 4 vCPUs (AMD EPYC).", "r²SCAN+rVV10 relaxation, 6 runs (15 atoms): from 19 s (3×3×3 k-mesh, spin-polarised, 4 steps) to 38 s (60 k-points, spin-polarised, 6 steps) on 16 vCPUs (Intel Xeon), summing to 2.6 min.", "r²SCAN+rVV10 single point, 17 runs (spin-polarised, light settings): from 41 s (15 atoms, 24 k-points) to 2.2 min (30 atoms, 12 k-points) on 4 vCPUs (Intel Xeon), summing to 22 min.", "r²SCAN+rVV10 single point, 6 runs (30 atoms, 64 k-points, spin-polarised): 59 s to 2.6 min each on 16 vCPUs (Intel Xeon), summing to 11 min.", "r²SCAN+rVV10 relaxation (30 atoms, 64 k-points, spin-polarised, 2 steps): 55 s on 16 vCPUs (Intel Xeon).", "r²SCAN+rVV10 single point with band energies, 3 runs (30 atoms, spin-polarised): from 1.8 min (64 k-points, bands at 10 k-points) to 3.5 min (64 k-points, bands at 44 k-points) on 16 vCPUs (Intel Xeon), summing to 7.0 min.", "r²SCAN+rVV10+SOC single point with band energies (30 atoms, 8 k-points, bands at 9 k-points): 24 min on 16 vCPUs (Intel Xeon).", "Together these used 14 vCPU-hours."]}}